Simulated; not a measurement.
{"formula": "KSrZn2F8", "space_group": "I-4", "property": "band gap", "method": {"name": "HSE06, without phonons or spin–orbit coupling", "program": "dft", "known_error": "We have no test on such magnets, and in our tests on 44 magnetic insulators of 3d metals HSE06 missed the measured gap by 0.7 eV on average."}, "notes": ["The least direct gap is taken within one spin.", "HSE06's band edges were sought on its k-mesh, at points where the ground state's bands lie at or near their edges, and where its own levels pointed to a narrower gap. So a place that symmetry doesn't fix is usually taken from those bands, and is only rough.", "Coordinates of k are in the reciprocal axes of the conventional cell.", "The remaining notes are on the crystal's structure and ground state.", "Without a U, r²SCAN can turn an insulating oxide or halide with moments into a metal.", "r²SCAN can give a metal moments that are too large, or that the real one lacks, and can choose the wrong order."], "caution": "The crystal's structure or ground state is in some doubt; see the notes after the results.", "structure": {"cell": {"a": 5.607, "c": 11.508}, "sites": [["K", "2a", 0, 0, 0], ["Sr", "2c", 0, 0.5, 0.25], ["Zn", "2b", 0, 0, 0.5], ["Zn", "2d", 0, 0.5, 0.75], ["F", "8g", 0.1455, 0.2489, 0.4166], ["F", "8g", 0.1713, 0.7431, 0.8213]], "relaxed_in": "r²SCAN", "starting_structure": "a calculated one from the Alexandria database"}, "values": {"band_gap_eV": 0.13, "gap_type": "indirect", "valence_top_at": "near k = (0.53, 0.19, 0)", "conduction_bottom_at": "zone-boundary point k = (0, 0, 1)", "least_direct_gap_eV": 0.19, "least_direct_gap_at": "zone-boundary point k = (0, 0, 1)", "sizes_of_the_largest_moments_within_atomic_spheres_μB": {"Zn": 0.19, "F": 0.15}}, "ground_state": {"method": "r²SCAN", "program": "dft", "energy_above_hull_meV_per_atom": 95, "band_gap_eV": 0.0, "magnetic_order": "ferromagnetic", "kind_of_order_is_decided_in_this_method": false}, "notes_on_the_results": {"notes": ["Both edges belong to the minority spin.", "The remaining notes are on the crystal's structure and ground state.", "The magnetic order is undecided, since the lowest states are too close to rank with confidence.", "The Zn ions lie on a symmetry axis and, by a rough count from the net moment, may have their d level partly filled. Uniform strains that split it led to no clearly lower state, but no run started from a Jahn–Teller distortion that alternates from ion to ion. So r²SCAN could have missed a gap that needs such a distortion, or an order of the orbitals or charges.", "The ground state's Fermi level lies about 0.2 eV below a gap of about 6.0 eV, with 1 hole between them for every 12 atoms."]}, "run_times": {"this_property": ["HSE06 single point with band energies, 2 runs (12 atoms, 75 k-points, spin-polarised): 71 s (bands at 3 k-points) and 1.7 min (bands at 7 k-points) on 16 vCPUs (Intel Xeon)."]}}